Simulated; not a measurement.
{"formula": "ScAm6O12", "space_group": "R-3", "property": "relaxed structure and formation energy", "method": {"name": "r²SCAN", "program": "dft", "known_error": "On compounds of Pa to Cm in our tests, with or without rVV10, it missed over 50 measured formation enthalpies by 0.07 to 0.08 eV per atom and 147 volumes by 2.2% on average."}, "notes": ["DFT took every step of the relaxation. No distortion of lower symmetry was looked for, except any that an order of spins or orbitals brings, so the crystal may be unstable against one.", "The values with spin–orbit coupling rest on a further run, with no atom moved and the spins started along c. All the others leave it out. With Pa to Cm we haven't tested the coupling's effect on the formation energy against measurement, and it can differ much between functionals and between programs.", "The hull is built from a list of measured and predicted phases of these elements, in the same method. Most of those were relaxed by a learned potential and then loosely by DFT, which in a few left the potential's cell as it was.", "In our tests the cohesive energies of 22 transition metals missed by 0.4 eV per atom on average, and a compound carries its elements' errors in proportion.", "In our tests the cohesive energies of Th to Cm missed by up to 1 eV per atom.", "The density takes Am's mass number as 243.", "The states at the Fermi level are averaged over about 0.1 eV.", "A label such as O1 counts that element's sites, in the structure's order.", "Our list of phases has no other structure of this formula, so none was compared.", "Nearly all the compounds of Am from which the hull is built are copies of like elements' compounds, so a missing competing phase is likelier than usual.", "A partly filled 5f shell has several states in r²SCAN, and a calculation can end in one that is up to 0.1 eV per atom above the lowest, with another gap and another ranking of the magnetic orders. In our tests against measurement, r²SCAN bound trivalent americium too weakly, by about 0.8 eV for each Am atom, and tetravalent by 0.4. So it can make americium divalent where it really isn't.", "The moments on americium are the spins alone, without the orbital moment, which opposes the spin and is usually as large or larger. The real moments on americium, and their order, may be quite different, or they may vanish.", "Americium has no stable isotope, so this crystal is radioactive.", "r²SCAN can give a metal moments that are too large, or that the real one lacks, and can choose the wrong order."], "caution": "Some of these results are doubtful; see the notes after them.", "values": {"formation_energy_eV_per_atom": -3.27, "energy_above_hull_meV_per_atom": 15, "cohesive_energy_eV_per_atom": 6.0, "band_gap_eV": 0.0, "states_at_fermi_level_per_eV_per_atom": 0.52, "unenhanced_sommerfeld_coefficient_mJ_per_K2_per_mol_of_atoms": 1.24, "density_g_per_cm3": 10.35, "volume_Å3_per_atom": 14.31, "magnetic_order": "ferromagnetic", "kind_of_order_is_decided_in_this_method": true, "net_moment_μB_per_formula_unit": 33.0, "formation_energy_with_spin_orbit_eV_per_atom": -3.353, "band_gap_with_spin_orbit_eV": 0.0, "states_at_fermi_level_with_spin_orbit_per_eV_per_atom": 0.64, "dimensions_of_bonding": 3, "is_polar": false, "nearest_neighbours_Å": {"Sc–O": 2.13, "Am–O": 2.24}, "neighbours": {"Sc": "6 O at 2.13 Å [ScO₆ octahedron, angles 80 to 100°]", "Am": "7 O at 2.24 to 2.48 Å", "O1": "4 Am at 2.24 to 2.45 Å", "O2": "1 Sc at 2.13 Å and 3 Am (1 at 2.27, 1 at 2.36 and 1 at 2.48 Å)"}, "shortest_distances_of_other_pairs_Å": {"Sc–Am": 3.62, "Am–Am": 3.62}, "lowest_mixture_of_other_formulas": [{"formula": "Am9O16", "space_group": "P-1", "share_of_atoms": 0.493, "formation_energy_eV_per_atom": -3.191, "structure_is_by_analogy": true}, {"formula": "Am7O12", "space_group": "R-3", "share_of_atoms": 0.375, "formation_energy_eV_per_atom": -3.207, "structure_is_by_analogy": true}, {"formula": "Sc2O3", "space_group": "Ia-3", "share_of_atoms": 0.132, "formation_energy_eV_per_atom": -3.857, "structure_is_from": "the Materials Project"}], "energy_above_that_mixture_meV_per_atom": 15}, "structure": {"cell": {"a": 9.988, "c": 9.441}, "sites": [["Sc", "3a", 0, 0, 0], ["Am", "18f", 0.0508, 0.2582, 0.6591], ["O", "18f", 0.0348, 0.2247, 0.4015], ["O", "18f", 0.042, 0.2058, 0.8937]], "relaxed_in": "r²SCAN", "before_relaxation": {"source": "a guess, made by putting other elements into another crystal's structure, with its cell estimated from like compounds, by learned potentials and a fit to DFT's volumes", "left_out_as_compressed": true, "compared_with": "the relaxed cell, which is over 3% larger"}}, "notes_on_the_results": {"notes": ["Through its 6 O, Sc shares edges with 6 Am, and corners with 6 Am. Through its 7 O, Am shares edges with 1 Sc and 8 Am, and corners with 1 Sc and 2 Am.", "The formation energy is relative to hcp Sc (ferromagnetic in r²SCAN, unlike the real metal; the moments lower that metal by about 40 meV per Sc atom), distorted double hcp Am (antiferromagnetic in r²SCAN, unlike the real metal) and O₂ molecules.", "The relaxed crystal is itself among the listed phases, one built by analogy with a form of Ce₆ScO₁₂.", "r²SCAN puts the filled 5f levels of americium too high and the empty ones too low, which can close a gap, and then makes its magnetic order unreliable. Such salts are usually insulators, so the real crystal may well have a gap."]}, "run_times": {"relaxation_and_ground_state": ["r²SCAN single point (19 atoms, 54 k-points, spin-polarised): 96 s on 4 vCPUs (Intel Xeon).", "r²SCAN single point, 15 runs (spin-polarised): from 15 s (19 atoms, 128 k-points, light settings) to 7.5 min (76 atoms, 81 k-points) on 16 vCPUs, summing to 22 min.", "r²SCAN relaxation, 3 runs (spin-polarised): from 6.7 min (19 atoms, 160 k-points, 7 steps) to 38 min (76 atoms, 49 k-points, 8 steps) on 16 vCPUs (Intel Xeon), summing to 67 min.", "r²SCAN single point with band energies, 2 runs (19 atoms, 324 k-points, spin-polarised): 1.7 min (bands at 32 k-points) and 2.0 min (bands at 172 k-points) on 16 vCPUs (Intel Xeon).", "r²SCAN single point with density of states (19 atoms, 81 k-points, 648-point k-mesh for the density of states, spin-polarised): 56 s on 16 vCPUs (Intel Xeon).", "r²SCAN+SOC single point with density of states (19 atoms, 81 k-points, 648-point k-mesh for the density of states): 8.3 min on 16 vCPUs (Intel Xeon).", "Together these used 27 vCPU-hours."]}}